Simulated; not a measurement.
{"formula": "AgZn3GaS5", "space_group": "P1", "property": "point defect", "of": {"defect": "Mg on Ga's site", "site": ["Ga", "1a", 0.0052, 0.1915, 0.6002]}, "method": {"name": "r²SCAN supercell at one k-point, searched from several starting structures in PBEsol, corrected for its size, and set against HSE06's band edges", "program": "VASP 6.6.1, with our DFT code for the band edges and the permittivity, and pydefect 0.10.1 for the correction", "known_error": "Twenty-four acceptors' levels were 0.26 eV from measured ones on average, and mostly too deep, and localised holes were up to 0.8 eV too deep; formation energies were 0.5 eV off for Schottky and Frenkel pairs, nearly all in halides, and a like calculation of neutral oxygen vacancies was 0.8 eV off."}, "notes": ["Charges from +1 to −1 were calculated, in a supercell of 80 atoms whose images lie 12.0 Å apart. There, at one mean-value k-point, away from Γ, VASP relaxed eleven defect structures with PBEsol, and then, with r²SCAN, the best at each charge that the defect held. A relaxation stops, often at its first step in the second functional, once it is predicted to gain under 4 meV more in the first or 8 meV in the second, and that gain is counted. One that runs out of steps may have up to 50 meV left. The size correction (after Kumagai and Oba) uses a static permittivity of 8.5 to 8.9 by axis. Of two sites it is on the one that is lowest at a charge of −1, by 0.14 eV in PBEsol. Its other charges were started only there, and on another site its levels may differ.", "The remaining notes are on the crystal's structure and ground state.", "r²SCAN puts Cu's and Ag's filled d levels too high, so such a compound's gap is typically 0.6 to 1.1 eV too narrow, and can close."], "caution": "Some of these results are doubtful; see the notes after them.", "structure": {"cell": {"a": 6.339, "b": 6.667, "c": 10.193, "alpha": 70.97, "beta": 90, "gamma": 89.96}, "sites": [["Ag", "1a", 0, 0, 0], ["Ag", "1a", 0.4981, 0.1329, 0.4015], ["Zn", "1a", 0.0056, 0.7866, 0.407], ["Zn", "1a", 0.0064, 0.4077, 0.1982], ["Zn", "1a", 0.497, 0.3434, 0.9973], ["Zn", "1a", 0.5087, 0.9243, 0.8072], ["Zn", "1a", 0.512, 0.5241, 0.6027], ["Zn", "1a", 1.0029, 0.596, 0.8029], ["Ga", "1a", 0.0052, 0.1915, 0.6002], ["Ga", "1a", 0.5057, 0.7268, 0.2027], ["S", "1a", 0.1007, 0.1283, 0.4016], ["S", "1a", 0.1356, 0.5154, 0.6051], ["S", "1a", 0.1349, 0.3567, 1.0011], ["S", "1a", 0.1393, 0.9303, 0.784], ["S", "1a", 0.1457, 0.7206, 0.2161], ["S", "1a", 0.6025, 0.9985, 0.0085], ["S", "1a", 0.6338, 0.6, 0.7976], ["S", "1a", 0.6369, 0.7737, 0.4], ["S", "1a", 0.6377, 0.4181, 0.1877], ["S", "1a", 0.6456, 0.1926, 0.6179]], "relaxed_in": "r²SCAN", "starting_structure": "a calculated one from the Materials Project"}, "values": {"host_band_gap_eV": 2.85, "stable_charges": [0, -1], "further_charges_may_be_stable": true, "transition_levels": [{"charges": "0/-1", "above_valence_band_eV": 0.38, "below_conduction_band_eV": 2.47}], "formation_energy_with_fermi_level_at_valence_band_top_eV": {"+1": 1.11, "0": 1.08, "-1": 1.46}, "formation_energy_with_fermi_level_in_mid_gap_eV": 0.04, "growth_for_these_energies": {"favours_the_defect": "most", "chemical_potentials_from_elements_at_0_K_eV": {"Mg": -3.32, "Ga": -2.29}, "in_equilibrium_with": ["the phases into which the crystal would decompose, in its place", "solid AgGaS₂ from the Materials Project", "solid AgS₂ (structure by analogy)", "solid Ag₂S from the Materials Project", "solid MgS from the Materials Project"]}, "unpaired_electrons": {"0": 1, "-1": 0}}, "ground_state": {"method": "r²SCAN", "program": "our DFT code", "energy_above_hull_meV_per_atom": 13, "magnetic_order": "none"}, "notes_on_the_results": {"notes": ["Aligned by the mean electrostatic potential, HSE06's valence-band top lies 0.48 eV below r²SCAN's, and its conduction-band bottom 0.21 eV above r²SCAN's, whose gap is 2.16 eV with the supercell's settings. Unless it is said below, a deep level stays put while those edges move, so its depth changes by that edge's shift.", "At the level (0/−1) the hole is localised on and around one Ag (one with 4 S neighbours), though it is at the point of spreading. Its energy is taken from the orbital that it empties, in the distorted cell with that orbital filled, since r²SCAN would spread it out, and moves with the valence-band top from r²SCAN to HSE06. In our tests holes that spread this far over their neighbours came out 0.2 to 0.3 eV too deep in a cell of the usual size. It isn't known whether the defect can turn positive, since no starting structure put a second hole into the first one's distortion.", "At a charge of −1, it has 4 S at 2.39 to 2.44 Å, where Ga had 4 S at 2.27 to 2.33 Å. At a charge of 0 the defect has the localised hole. 32% of its orbital is on one Ag, with 28% in all on two S nearby. The Ag's 4 bonds to S, of 2.51 to 2.57 Å, change by between −0.04 and +0.01 Å.", "At a charge of +1 it or the atoms near it can rearrange, but the best such structure that was found misses being stable by 0.03 eV where it comes nearest: it has 4 S at 2.32 to 2.46 Å, where Ga had 4 S at 2.27 to 2.33 Å, and lies 0.5 Å off the site, and one S atom has moved 1.1 Å off its site, and two S have formed a bond of 2.14 Å.", "These energies put the crystal 13 meV per atom above its competing phases of other formulas, which is within the functional's error, so it is taken as level with them, which narrows the chemical potentials' range or fixes them.", "The following capture's numbers are only for information, and aren't settled, since the carrier is loosely trapped, and in GaN such a one's emission came out 0.8 eV too low. At a charge of 0 the defect can capture an electron from the conduction-band bottom, which frees 2.47 eV. The atoms then move, by 1.8 amu^½ Å in mass-weighted distance, and give 0.19 eV to phonons, so the emission peaks at 2.29 eV. Of that relaxation, 0.09 eV is the correction for the cell's size, mostly for the ions' polarisation beyond it. The motion and its forces are only those within the cell. By the forces that set off that motion, the phonons' mean energy is 32 meV, and so the Huang–Rhys factor is 5.8. That makes the band 0.18 eV wide at half its height in the cold, and 0.24 eV at 300 K. The two states' parabolas cross 7.1 eV up, which is the classical barrier to capture without light. Any error in HSE06's gap passes into these energies.", "With the Fermi level less than 1.39 eV below the conduction-band bottom its energy is below zero, so it would form until it had pushed the Fermi level back.", "Only the nearest neighbours are listed, so longer bonds may be left out. HSE06 often makes so wide a gap too narrow, by a few tenths of an eV or, in the widest, by over 2 eV, so levels may lie further from one edge or both than is given, and one just inside the true gap may be missed. The edges' error also passes into the formation energies of charged states, and of those with a shallow or localised carrier."]}, "run_times": {"this_property": ["Our DFT code, r²SCAN single point (20 atoms, 24 k-points): 15 s on 4 vCPUs (AMD EPYC 9R45).", "Our DFT code, HSE06 single point (20 atoms, 24 k-points): 3.4 min on 16 vCPUs (AMD EPYC).", "Our DFT code, r²SCAN single point with band energies (20 atoms, 75 k-points, bands at 4 k-points): 51 s on 4 vCPUs (AMD EPYC 9R45).", "Our DFT code, r²SCAN DFPT Γ-point phonons, permittivity and Born charges with their ground state (20 atoms, 36 k-points, further k-points of its own for the field's response): 3.8 min on 16 vCPUs (AMD EPYC).", "pydefect, finite-size charge corrections, 15 runs: 2 to 4 s each on 4 vCPUs, summing to 38 s.", "Its runs, timed or not, include those on the perfect crystal, and any on an element, but not those behind its hull of competing phases."]}}